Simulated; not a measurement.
{"formula": "TaSe3", "space_group": "P2_1/m", "property": "one free layer's structure and bands, and the energy to peel it off the crystal", "method": {"name": "r²SCAN+rVV10", "program": "dft", "known_error": "In our tests its exfoliation energies lay within the wide scatter of measurements for three crystals and 35% under the one measurement for a fourth, and of gapless layers only graphene has been compared, whose work function it put 0.3 eV too low."}, "notes": ["The layer's values leave out spin–orbit coupling.", "The shortest contact between the crystal's layers is Se–Se.", "The layer was relaxed with about 14 Å of vacuum between its images, keeping its symmetry, and wasn't tested for distortions or unstable vibrations. Its cell is converged to about 0.3% by its stress, with any steps made between relaxations in fixed cells.", "The space group and the ground state are the bulk crystal's, as are the sizes of the errors in the later notes, though their warnings about the method hold for the layer too.", "The remaining notes are on the crystal's structure and ground state.", "A crystal with this formula and space group has been made, but this one began from another, predicted structure, and needn't have the same arrangement of atoms."], "values": {"exfoliation_energy_meV_per_Å2": 26.6, "exfoliation_energy_meV_per_atom": 62, "layer_band_gap_eV": 0.0, "layer_states_at_fermi_level_per_eV_per_atom": 0.28, "layer_work_function_eV": 4.66, "layer_magnetic_order": "none", "layer_thickness_between_outermost_nuclei_Å": 6.06, "layer_strain_when_freed_percent": 0.0, "layer_spacing_in_the_crystal_Å": 9.21, "shortest_contact_between_layers_Å": 3.81}, "structure": {"free_layer": {"layer_group_in_its_standard_setting": "pmmn", "cell": {"a": 3.472, "b": 5.335, "gamma": 90.0}, "columns": ["element", "x", "y", "height_Å"], "atoms": [["Ta", 0.75, 0.25, -1.555], ["Ta", 0.25, 0.75, 1.555], ["Se", 0.25, 0.0053, -3.031], ["Se", 0.25, 0.4947, -3.031], ["Se", 0.75, 0.75, -0.429], ["Se", 0.25, 0.25, 0.429], ["Se", 0.75, 0.5053, 3.031], ["Se", 0.75, 0.9947, 3.031]], "relaxed_in": "r²SCAN+rVV10"}, "bulk_crystal": {"cell": {"a": 5.335, "b": 3.472, "c": 9.299, "beta": 97.97}, "sites": [["Ta", "2e", 0.2091, 0.25, 0.3313], ["Se", "2e", 0.0745, 0.25, 0.8285], ["Se", "2e", 0.5847, 0.25, 0.8291], ["Se", "2e", 0.7387, 0.25, 0.4533]], "relaxed_in": "r²SCAN+rVV10", "starting_structure": "a calculated one from the Alexandria database"}}, "ground_state": {"method": "r²SCAN+rVV10", "program": "dft", "energy_above_hull_meV_per_atom": 40, "magnetic_order": "none"}, "notes_on_the_results": {"notes": ["The remaining notes are on the crystal's structure and ground state.", "The crystal lies 40 meV per atom above another structure of this formula, one from the Materials Project in space group P2_1/m too but with its atoms arranged differently."]}, "run_times": {"this_property": ["r²SCAN+rVV10 single point, 6 runs (8 atoms): from 11 s (176 k-points, cell with vacuum) to 33 s (1,408 k-points) on 16 vCPUs (AMD EPYC), summing to 1.9 min.", "r²SCAN+rVV10 single point (8 atoms, 176 k-points, cell with vacuum): 31 s on 4 vCPUs (AMD EPYC).", "r²SCAN+rVV10 relaxation in a fixed cell, 3 runs (8 atoms, 176 k-points, cell with vacuum): from 12 s (4 steps) to 16 s (5 steps) on 16 vCPUs (AMD EPYC), summing to 43 s.", "r²SCAN+rVV10 single point with band energies (8 atoms, 176 k-points, bands at 140 k-points, cell with vacuum): 19 s on 16 vCPUs (AMD EPYC).", "Together these used 48 vCPU-minutes."]}}